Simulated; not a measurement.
{"formula": "C2H6CsF2Ga", "space_group": "C2/c", "property": "effective masses", "method": {"name": "r²SCAN+rVV10 without spin–orbit coupling or phonons, as the bare bands' conductivity masses, averaged over each edge's carriers at 300 K", "program": "The DFT code and BoltzTraP2 26.3.1", "known_error": "We have no test on bands as narrow as its holes', whose masses depend strongly on the functional, and whose real carriers often hop as small polarons, while in our tests the electrons' masses of 12 semiconductors were 8% off HSE06's."}, "notes": ["The layers lie in the bc plane.", "A carrier's mass is the harmonic mean over directions.", "The distance to the next band is the least at one k-point, among the states within 0.1 eV of the edge.", "The remaining notes are on the crystal's structure and ground state.", "The gap in r²SCAN+rVV10 is typically 20 to 30% too narrow, by our tests."], "structure": {"cell": {"a": 19.086, "b": 8.856, "c": 7.966, "beta": 112.22}, "sites": [["Cs", "8f", 0.1618, 0.146, 0.2589], ["Ga", "8f", 0.1211, 0.2839, 0.7271], ["C", "8f", 0.0273, 0.2918, 0.5111], ["C", "8f", 0.1786, 0.4395, 0.9008], ["H", "8f", 0.0207, 0.3071, 0.9476], ["H", "8f", 0.0203, 0.1829, 0.4417], ["H", "8f", 0.0261, 0.3815, 0.4161], ["H", "8f", 0.1424, 0.5059, 0.9515], ["H", "8f", 0.2072, 0.4829, 0.3411], ["H", "8f", 0.2221, 0.3848, 1.0168], ["F", "8f", 0.1091, 0.1266, 0.868], ["F", "8f", 0.1925, 0.1861, 0.6553]], "relaxed_in": "r²SCAN+rVV10", "starting_structure": "a calculated one from the Materials Project"}, "values": {"electron_mass_mₑ": 0.56, "electron_masses_by_direction_mₑ": {"at 27° from the normal to the ab plane": 0.49, "along b": 0.59, "at 8° from [10−1]": 0.62}, "electron_mass_within_layers_mₑ": 0.57, "electron_density_of_states_mass_mₑ": 0.55, "effective_density_of_conduction_states_at_300_K_per_cm3": 1e+19, "conduction_bottom_at": "Γ", "distance_to_the_next_conduction_band_eV": 1.33, "hole_mass_mₑ": 9.2, "hole_masses_by_direction_mₑ": {"at 24° from the normal to the ab plane": 3.9, "at 5° from [10−1]": 22, "along b": 39}, "hole_mass_within_layers_mₑ": 12, "hole_density_of_states_mass_mₑ": 8.7, "effective_density_of_valence_states_at_300_K_per_cm3": 6.4e+20, "valence_top_at": "Γ", "distance_to_the_next_valence_band_eV": 0.0}, "ground_state": {"method": "r²SCAN+rVV10", "program": "dft", "energy_above_hull_meV_per_atom": 54, "magnetic_order": "none"}, "run_times": {"this_property": ["r²SCAN+rVV10 single point with band energies, 5 runs (48 atoms, 16 k-points): from 15 s (bands at 30 k-points) to 99 s (bands at 320 k-points) on 16 vCPUs (AMD EPYC), summing to 4.7 min.", "BoltzTraP2, band interpolation and Boltzmann transport (48 atoms, 5 bands, 397 irreducible k-points): 4 s on 4 vCPUs (AMD EPYC).", "Together these used 76 vCPU-minutes."]}}